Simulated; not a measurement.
{"material": "amorphous Ca₀.₉Hf₀.₁O₁.₁ on monolayer WS₂", "family": "amorphous insulators on monolayer channels", "design": {"channel": "WS2", "host": "Ca", "guest": "Hf", "share": 0.1, "nitrogen": 0}, "what": "one cell of amorphous Ca₀.₉Hf₀.₁O₁.₁", "formula": "Ca47Hf5O57", "method": "Quenched from the melt with the learned potential PET-MAD, which also gave the vibrations, and relaxed with its cell in r²SCAN (our DFT code). The gap with vibrations is from one snapshot, so its difference from the gap at rest is noisy. A gap is at Γ. It passes over one filled level for every 20 anions, and up to as many empty ones that are spread over fewer than ten atoms. Our DFT code is version 0.2.0, and VASP is version 6.6.1, in our patched build r10. PET-MAD gives forces in two ways, as the gradient of its energy and by a quicker direct prediction, which needn't agree with it. This cell was quenched with the gradient, and the glasses in the method's own check against measurements with the direct forces. The optical permittivity is from r²SCAN in VASP.", "check_against_measurements": {"summary": "This method failed its check, against 20 barriers for holes by photoemission on MoS₂ and WS₂ of one or more layers. A change of insulator was 1.31 eV off (root mean square), where 0.5 was allowed and predicting no change gives 1.28. The values were 1.0 eV off, and the worst, one each of TiO₂ and ZnO, 2.5 eV. Three changes of channel on silica were 0.95 eV off, against 0.57. Six conduction edges by internal photoemission were from 0.4 eV too low to 1.4 eV too high. These figures are from before hydrogen was tethered to the anions in the melt. The channel's gap, which the barrier for electrons subtracts, is unchecked, as are the density, the permittivity and the bonds.", "properties": {}}, "caveats": ["By our own rule, a cell is partly crystallised if its cations' strongest Bragg peak is over half a perfect crystal's. Glassy ones have 0.15 to 0.4 of it, and some lie between.", "The hybrid's gaps of these glasses can miss those of real films by about 2 eV either way. Silica's is 9.9 eV against a measured 8.9 (Afanas'ev and Stesmans, 2000)."], "quench_ps": 13.8, "partly_crystallised": false, "density_g_cm3": 3.658, "optical_permittivity_zz": 3.415, "gap_ev": {"r2scan": 3.637, "hse06": 4.557, "dielectric_dependent_pbe0": 5.657, "dielectric_dependent_pbe0_with_vibrations": 5.552}, "cations": {"Ca": {"anions_around": 5.255, "median_bond_angstrom": 2.35}, "Hf": {"anions_around": 5.2, "median_bond_angstrom": 2.045}}, "largest_force_left_ev_angstrom": 0.037, "structure_from_learned_potential": {"lattice_angstrom": [[11.885, 0.0, 0.0], [0.0, 11.885, 0.0], [0.0, 0.0, 11.885]], "sites_fractional": [["Ca", 0.0867, 0.45, 0.2733], ["Ca", 0.7418, 0.3384, 0.6694], ["Ca", 0.2091, 0.2759, 0.6693], ["O", 0.1291, 0.1286, 0.5686], ["O", 0.4157, 0.5033, 0.7808], ["Hf", 0.2403, 0.0055, 0.6142], ["Ca", 0.6412, 0.3365, 0.0463], ["O", 0.5643, 0.2811, 0.7223], ["O", 0.3168, 0.3436, 0.5344], ["Ca", 0.7001, 0.6087, 0.6408], ["O", 0.0428, 0.3662, 0.6591], ["O", 0.2561, 0.6548, 0.9266], ["Ca", 0.1328, 0.7488, 0.7917], ["O", 0.6272, 0.3542, 0.2415], ["Ca", 0.4145, 0.9704, 0.8201], ["Ca", 0.503, 0.6752, 0.4123], ["O", 0.8425, 0.2327, 0.5574], ["Hf", 0.8571, 0.8113, 0.5587], ["Ca", 0.3844, 0.699, 0.7223], ["Ca", 0.9646, 0.1555, 0.6772], ["Ca", 0.2496, 0.5156, 0.488], ["O", 0.845, 0.6435, 0.5292], ["O", 0.1266, 0.0066, 0.2882], ["O", 0.1047, 0.1761, 0.0538], ["O", 0.3199, 0.1189, 0.727], ["O", 0.0664, 0.5472, 0.4328], ["O", 0.6629, 0.45, 0.5344], ["Ca", 0.6976, 0.6473, 0.1241], ["O", 0.5732, 0.0014, 0.714], ["Ca", 0.0773, 0.6332, 0.0232], ["O", 0.2989, 0.6841, 0.3814], ["O", 0.7552, 0.4882, 0.0349], ["O", 0.7471, 0.7932, 0.689], ["O", 0.3539, 0.1963, 0.2403], ["Ca", 0.677, 0.1316, 0.8162], ["Ca", 0.2998, 0.8913, 0.3649], ["Ca", 0.4838, 0.1508, 0.611], ["O", 0.0429, 0.053, 0.819], ["O", 0.5895, 0.1607, 0.9748], ["O", 0.9084, 0.7141, 0.1533], ["O", 0.987, 0.787, 0.9308], ["Ca", 0.8471, 0.5895, 0.8974], ["O", 0.4885, 0.8649, 0.3944], ["Ca", 0.4329, 0.3245, 0.8582], ["Ca", 0.9281, 0.9067, 0.7831], ["O", 0.4592, 0.4009, 0.0317], ["O", 0.2113, 0.6197, 0.6456], ["O", 0.8589, 0.0756, 0.3515], ["O", 0.6784, 0.6229, 0.3157], ["Ca", 0.1158, 0.7287, 0.5073], ["Ca", 0.7595, 0.0721, 0.5173], ["O", 0.9993, 0.7652, 0.6583], ["Ca", 0.4774, 0.0659, 0.3543], ["Ca", 0.8673, 0.3936, 0.1459], ["Ca", 0.0453, 0.8458, 0.2239], ["O", 0.8225, 0.2113, 0.1217], ["O", 0.2783, 0.8758, 0.7236], ["Ca", 0.2193, 0.5067, 0.8028], ["Ca", 0.7225, 0.0523, 0.0779], ["O", 0.5984, 0.1517, 0.4592], ["Ca", 0.2325, 0.0676, 0.1527], ["O", 0.0392, 0.4533, 0.09], ["O", 0.6006, 0.055, 0.2145], ["Ca", 0.937, 0.117, 0.9629], ["Ca", 0.5784, 0.868, 0.5692], ["O", 0.2645, 0.4786, 0.2137], ["O", 0.4439, 0.6837, 0.1437], ["O", 0.4866, 0.4873, 0.3854], ["Ca", 0.6507, 0.8422, 0.8436], ["Ca", 0.1984, 0.1241, 0.8875], ["O", 0.0738, 0.2777, 0.3341], ["O", 0.8398, 0.4386, 0.3331], ["Ca", 0.887, 0.6292, 0.3508], ["O", 0.8477, 0.2267, 0.8219], ["O", 0.7433, 0.7263, 0.954], ["Hf", 0.8561, 0.832, 0.0335], ["Ca", 0.4831, 0.4341, 0.5967], ["Ca", 0.1905, 0.3461, 0.0543], ["Ca", 0.9828, 0.5619, 0.6464], ["Ca", 0.5374, 0.8596, 0.2128], ["Ca", 0.235, 0.205, 0.4049], ["Ca", 0.4335, 0.3754, 0.2325], ["O", 0.9219, 0.9644, 0.1248], ["O", 0.3494, 0.0518, 0.496], ["O", 0.173, 0.8997, 0.5037], ["Ca", 0.9564, 0.3466, 0.4714], ["Ca", 0.0216, 0.0069, 0.4502], ["O", 0.3711, 0.9377, 0.1895], ["O", 0.9031, 0.9786, 0.6069], ["Ca", 0.3301, 0.8259, 0.0239], ["O", 0.4684, 0.7897, 0.8842], ["O", 0.823, 0.4942, 0.7415], ["O", 0.7939, 0.9659, 0.9172], ["Hf", 0.6635, 0.465, 0.3668], ["Ca", 0.4393, 0.5875, 0.9578], ["Ca", 0.9841, 0.1385, 0.2214], ["O", 0.5228, 0.6811, 0.5966], ["O", 0.0372, 0.5589, 0.844], ["Hf", 0.3031, 0.6399, 0.2224], ["Ca", 0.7117, 0.1923, 0.3014], ["O", 0.9556, 0.8158, 0.3985], ["O", 0.7314, 0.882, 0.4671], ["Ca", 0.9653, 0.3798, 0.8289], ["Ca", 0.8018, 0.9057, 0.2971], ["Ca", 0.4593, 0.104, 0.0946], ["O", 0.2287, 0.3221, 0.8665], ["O", 0.3245, 0.021, 0.9793], ["O", 0.1874, 0.7353, 0.1563], ["O", 0.7101, 0.8511, 0.138]]}, "structure_after_r2scan": {"lattice_angstrom": [[11.88, 0.035, 0.035], [0.035, 11.829, 0.07], [0.035, 0.07, 11.912]], "sites_fractional": [["Ca", 0.0865, 0.4505, 0.273], ["Ca", 0.742, 0.3397, 0.67], ["Ca", 0.2081, 0.2745, 0.6699], ["O", 0.1287, 0.129, 0.5675], ["O", 0.417, 0.5029, 0.7817], ["Hf", 0.2399, 0.0052, 0.6137], ["Ca", 0.6422, 0.3364, 0.0463], ["O", 0.5638, 0.2818, 0.7206], ["O", 0.3179, 0.3424, 0.5363], ["Ca", 0.7002, 0.6091, 0.6406], ["O", 0.0406, 0.3638, 0.6599], ["O", 0.2572, 0.6535, 0.9251], ["Ca", 0.1324, 0.7466, 0.7904], ["O", 0.6267, 0.3566, 0.24], ["Ca", 0.4136, 0.9698, 0.8183], ["Ca", 0.5017, 0.6758, 0.4139], ["O", 0.8413, 0.2335, 0.5576], ["Hf", 0.8575, 0.8117, 0.5593], ["Ca", 0.384, 0.698, 0.7235], ["Ca", 0.9641, 0.1564, 0.6763], ["Ca", 0.2493, 0.5146, 0.4884], ["O", 0.846, 0.6435, 0.5307], ["O", 0.1259, 0.0052, 0.2876], ["O", 0.1044, 0.1743, 0.0535], ["O", 0.3186, 0.1179, 0.7257], ["O", 0.0651, 0.5452, 0.4337], ["O", 0.6627, 0.4517, 0.5342], ["Ca", 0.6973, 0.648, 0.1239], ["O", 0.5731, 0.0022, 0.7131], ["Ca", 0.0783, 0.6321, 0.0229], ["O", 0.2983, 0.6851, 0.3812], ["O", 0.7551, 0.4891, 0.0326], ["O", 0.7463, 0.7927, 0.6891], ["O", 0.3523, 0.1965, 0.2391], ["Ca", 0.6764, 0.1316, 0.8157], ["Ca", 0.3003, 0.8917, 0.3663], ["Ca", 0.4828, 0.1524, 0.6099], ["O", 0.0435, 0.0534, 0.8181], ["O", 0.5897, 0.1607, 0.9742], ["O", 0.9093, 0.713, 0.154], ["O", 0.9878, 0.7873, 0.9305], ["Ca", 0.8476, 0.5914, 0.8961], ["O", 0.4888, 0.8658, 0.3954], ["Ca", 0.4341, 0.3234, 0.8586], ["Ca", 0.9279, 0.9071, 0.7826], ["O", 0.4592, 0.3998, 0.0318], ["O", 0.2114, 0.6178, 0.6454], ["O", 0.8587, 0.0767, 0.3512], ["O", 0.6769, 0.6247, 0.3165], ["Ca", 0.1155, 0.7279, 0.507], ["Ca", 0.7596, 0.0732, 0.5173], ["O", 0.9992, 0.7642, 0.6584], ["Ca", 0.4775, 0.0678, 0.3538], ["Ca", 0.8671, 0.3952, 0.1455], ["Ca", 0.0452, 0.8453, 0.2234], ["O", 0.8216, 0.2128, 0.1207], ["O", 0.2789, 0.8745, 0.7239], ["Ca", 0.2201, 0.5052, 0.8042], ["Ca", 0.7226, 0.053, 0.0779], ["O", 0.598, 0.1519, 0.4581], ["Ca", 0.2328, 0.0663, 0.1533], ["O", 0.0399, 0.4516, 0.0903], ["O", 0.6016, 0.0569, 0.2152], ["Ca", 0.937, 0.1156, 0.9627], ["Ca", 0.5786, 0.8684, 0.5693], ["O", 0.2646, 0.4789, 0.2155], ["O", 0.4443, 0.6833, 0.1444], ["O", 0.4852, 0.4875, 0.3849], ["Ca", 0.6515, 0.843, 0.8432], ["Ca", 0.1984, 0.1228, 0.8878], ["O", 0.0732, 0.277, 0.334], ["O", 0.8379, 0.4377, 0.3328], ["Ca", 0.8858, 0.6289, 0.3529], ["O", 0.8466, 0.2265, 0.8216], ["O", 0.7448, 0.728, 0.955], ["Hf", 0.8569, 0.8323, 0.0338], ["Ca", 0.4833, 0.4345, 0.5989], ["Ca", 0.1911, 0.3434, 0.0551], ["Ca", 0.9835, 0.5605, 0.6475], ["Ca", 0.5391, 0.8603, 0.215], ["Ca", 0.2351, 0.2062, 0.4052], ["Ca", 0.4332, 0.3754, 0.2315], ["O", 0.9214, 0.9655, 0.1241], ["O", 0.3488, 0.0523, 0.4951], ["O", 0.1734, 0.8991, 0.5049], ["Ca", 0.9559, 0.3477, 0.471], ["Ca", 0.0223, 0.0073, 0.4499], ["O", 0.3729, 0.938, 0.1897], ["O", 0.9035, 0.9793, 0.6065], ["Ca", 0.3322, 0.8252, 0.0241], ["O", 0.4698, 0.7891, 0.8843], ["O", 0.8224, 0.4949, 0.7423], ["O", 0.7943, 0.9669, 0.9166], ["Hf", 0.6611, 0.4656, 0.3667], ["Ca", 0.4393, 0.586, 0.9576], ["Ca", 0.9838, 0.1388, 0.22], ["O", 0.5221, 0.6812, 0.5973], ["O", 0.0379, 0.5583, 0.8437], ["Hf", 0.304, 0.6397, 0.2234], ["Ca", 0.7121, 0.1943, 0.3004], ["O", 0.956, 0.8165, 0.3988], ["O", 0.7322, 0.8833, 0.4678], ["Ca", 0.9636, 0.3789, 0.8299], ["Ca", 0.8011, 0.9075, 0.2977], ["Ca", 0.4587, 0.1037, 0.0941], ["O", 0.2306, 0.3202, 0.8669], ["O", 0.3259, 0.0204, 0.9787], ["O", 0.1884, 0.7345, 0.1554], ["O", 0.7105, 0.8518, 0.1377]]}, "run_times": ["r²SCAN and HSE06 on the channel in our DFT code, 2 runs (3 to 12 atoms): 22 to 28 s each on 16 vCPUs (AMD EPYC, Intel Xeon).", "melt and quench of the film with PET-MAD, 16 runs (134 atoms): 1,452 to 2,256 s each on 4 vCPUs (AMD EPYC, Intel Xeon).", "relaxation of the sheet on the film with PET-MAD and D3, 16 runs (170 atoms): 357 to 1,421 s each on 4 vCPUs (AMD EPYC, Intel Xeon).", "r²SCAN+rVV10 relaxation of the stack in our DFT code, 16 runs (170 atoms): 91 to 228 s each on 16 vCPUs (AMD EPYC, Intel Xeon).", "melt, quench and vibrations of the glass with PET-MAD, on its energy's gradient, 6 runs (109 atoms): 3,673 to 3,803 s each on 4 vCPUs (AMD EPYC).", "r²SCAN relaxation of the glass in our DFT code, 6 runs (109 atoms): 80 to 2,000 s each on 16 vCPUs (AMD EPYC, Intel Xeon).", "levels of the glass in our DFT code, once with HSE06 and twice with dielectric-dependent PBE0, 6 runs (109 atoms): 350 to 1,003 s each on 16 vCPUs (AMD EPYC, Intel Xeon)."]}